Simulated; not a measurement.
{"formula": "HgTe", "space_group": "Fm-3m", "property": "Raman spectrum", "method": {"name": "harmonic modes at Γ, from force constants by displacements in r²SCAN+rVV10", "program": "The DFT code, with our own scripts for the modes and their symmetries", "known_error": "In our tests on 8 metals, half of 23 measured Raman lines were met within 2.1%, but three were 13 to 15% off."}, "notes": ["The k-points can move a metal's low modes far: in our tests a denser mesh raised one by half in one metal, and made a large imaginary one real in another.", "Wavevectors q are in the reciprocal axes of the conventional cell.", "The values leave out spin–orbit coupling.", "The remaining notes are on the crystal's structure and ground state.", "A real form can lie above another if it is made at high pressure or temperature. DFT can also misrank two forms, as r²SCAN puts rutile above anatase, and hcp Co above bcc."], "caution": "Some of these results are doubtful; see the notes after them.", "values": {"lines_allowed_by_symmetry": 0, "strongest_line_cm-1": null, "strongest_line_percent_of_area": null, "strongest_line_efficiency_1e-9_per_cm_per_sr": 0, "total_efficiency_1e-9_per_cm_per_sr": 0, "lines": [], "optical_modes_by_where_symmetry_allows_them": {"infrared": "T1u"}}, "structure": {"cell": {"a": 6.045}, "sites": [["Hg", "4a", 0, 0, 0], ["Te", "4b", 0.5, 0.5, 0.5]], "relaxed_in": "r²SCAN+rVV10", "starting_structure": "a calculated one from the Materials Project"}, "ground_state": {"method": "r²SCAN+rVV10", "program": "dft", "energy_above_hull_meV_per_atom": 94, "magnetic_order": "none"}, "notes_on_the_results": {"notes": ["There is no first-order Raman line. Weaker scattering by pairs of phonons isn't calculated.", "Its harmonic spectrum, by frozen waves, has a mode of 19i cm⁻¹ at q = (1/2, 1/2, 0), so the crystal may distort at 0 K, and all of this is for the undistorted structure.", "The remaining notes are on the crystal's structure and ground state.", "The crystal lies 94 meV per atom above another structure of this formula, a measured one (COD 1537778) in space group F-43m."]}, "run_times": {"this_property": ["r²SCAN+rVV10 finite-difference Γ-point phonons with their ground state (2 atoms, 15×15×15 k-mesh): 12 s on 16 vCPUs (Intel Xeon)."]}}